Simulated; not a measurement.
{"formula": "NbMoGaC", "space_group": "P-3m1", "property": "Bader charges", "method": {"name": "r²SCAN, with Bader's analysis of the density", "program": "our DFT code", "known_error": "In our tests on over 100 crystals, our DFT code's and VASP's mean charges of an element differed by 0.01 e in the median, and by about 0.3 e at most, in perchlorates, where our DFT code's match a calculation with all the electrons."}, "notes": ["Sites are numbered by element in the order of the structure's list, and are given only where an element's atoms differ by 0.05 e or more.", "A Bader charge is not an oxidation state: in a salt it's usually smaller, and in an alloy it also counts how the atoms share the space.", "Our own script averages the atoms' charges, and gives any maximum of the density on a bond between two like atoms of a non-metal or metalloid to those atoms.", "Electrons between the atoms, as in an electride, count as an atom's unless the density has a maximum there."], "structure": {"cell": {"a": 3.111, "c": 13.205}, "sites": [["Nb", "2d", "1/3", "2/3", 0.0931], ["Mo", "2d", "1/3", "2/3", 0.4141], ["Ga", "2d", "1/3", "2/3", 0.7422], ["C", "1a", 0, 0, 0], ["C", "1b", 0, 0, 0.5]], "relaxed_in": "r²SCAN", "starting_structure": "a calculated one, made by putting other elements into a structure from the Materials Project or the Crystallography Open Database and relaxing it with the learned potential PET-OMat"}, "values": {"mean_charges_e": {"Nb": 1.27, "Mo": 0.85, "Ga": -0.46, "C": -1.66}, "charges_of_unlike_sites_e": {"C1": -1.85, "C2": -1.48}, "mean_basin_volumes_Å3": {"Nb": 13.6, "Mo": 14.0, "Ga": 17.7, "C": 10.1}}, "ground_state": {"method": "r²SCAN", "program": "our DFT code", "energy_above_hull_meV_per_atom": 52, "magnetic_order": "none"}, "run_times": {"this_property": ["Our DFT code, r²SCAN single point with Bader charges (8 atoms, 972 k-points): 21 s on 4 vCPUs (AMD EPYC)."]}}